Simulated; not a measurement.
{"formula": "FeSb2S4", "space_group": "P2_1/c", "property": "relaxed structure and ground state", "method": {"name": "RPBE", "program": "dft", "in_general": "The crystal is relaxed with density functional theory in a plane-wave PAW code, using RPBE, a GGA functional, with spin. DFT starts from a learned potential's guess (PET-MAD or PET-OMat) where that lies near the starting structure, and from the starting structure too where the guess goes far. A few collinear magnetic orders are tried wherever a moment survives, and the relaxation keeps the starting symmetry unless such an order lowers it. All this is at 0 K, for perfectly ordered crystals, without zero-point energy, spin–orbit coupling, a Hubbard U or long-range dispersion forces."}, "structure": {"cell": {"a": 3.86, "b": 15.944, "c": 12.134, "beta": 90.19}, "sites": [["Fe", "4e", 0.2105, 0.1807, 0.3373], ["Sb", "4e", 0.2495, 0.0346, 0.6382], ["Sb", "4e", 0.2782, 0.6411, 0.422], ["S", "4e", 0.2209, 0.2107, 0.9714], ["S", "4e", 0.2377, 0.0428, 0.2478], ["S", "4e", 0.2389, 0.5935, 0.023], ["S", "4e", 0.2855, 0.7351, 0.2584]], "relaxed_in": "RPBE", "starting_structure": "a measured one from the Crystallography Open Database", "before_relaxation": {"space_group": "Pnma", "cell": {"a": 11.401, "b": 3.758, "c": 14.148}, "sites": [["Fe", "4c", 0.1834, 0.25, 0.1652], ["Sb", "4c", 0.0388, 0.25, 0.6145], ["Sb", "4c", 0.3554, 0.25, 0.4371], ["S", "4c", 0.078, 0.25, 0.3158], ["S", "4c", 0.1955, 0.25, 0.7298], ["S", "4c", 0.2764, 0.25, 0.0055], ["S", "4c", 0.4506, 0.25, 0.5954]]}}, "values": {"volume_Å3_per_atom": 26.67, "density_g_per_cm3": 3.8, "formation_energy_eV_per_atom": -0.172, "band_gap_eV": 0.26, "least_direct_gap_eV": 0.3, "magnetic_order": "antiferromagnetic", "net_spin_moment_μB_per_formula_unit": 0.0, "largest_atomic_spin_moment_μB": 3.16}, "measured": ["The calculation began from the structure of COD 9011372 (Lemoine et al., Acta Crystallographica C, 1991, doi:10.1107/S0108270190012124)."], "notes_on_the_results": {"notes": ["Relaxed FeSb₂S₄: space group P2_1/c, 28 atoms in the primitive cell, 26.67 Å³ per atom, 3.80 g/cm³", "The crystal began in space group Pnma with 28 atoms in the primitive cell, and lost some of that symmetry.", "Neighbours: Fe has 6 S (4 at 2.38 to 2.45 and 2 at 2.80 to 3.05 Å) [FeS₆ octahedron, uneven bonds, angles 79 to 106°]. Sb1 has 5 S at 2.48 to 2.94 Å. Sb2 has 5 S (3 at 2.49 to 2.57 and 2 at 3.20 to 3.26 Å) [SbS₃ trigonal pyramid]. S1 has 1 Fe at 2.38 Å and 2 Sb at 2.57 Å. S2 has 1 Fe at 2.45 Å and 4 Sb (2 at 2.64 to 2.71 and 2 at 3.20 to 3.26 Å). S3 has 3 Sb (1 at 2.48, 1 at 2.87 and 1 at 2.94 Å) and 2 Fe at 2.80 and 3.05 Å. S4 has 2 Fe at 2.40 and 2.43 Å and 1 Sb at 2.49 Å. The shortest Fe–Sb distance is 3.72 Å, Fe–Fe 3.86 Å and Sb–Sb 3.86 Å.", "Formation energy: −0.172 eV per atom, from ferromagnetic bcc Fe (space group Im-3m), rhombohedral Sb (space group R-3m) and orthorhombic S₈ (space group Fddd).", "Magnetism: antiferromagnetic, with no net moment. Spins are opposed in all of the Fe–Fe pairs at 3.86 Å. The moments within atomic spheres, whose radii are about 0.4 of each atom's shortest bond and so grow with it, are Fe ±3.16, S2 ±0.04 μB.", "This is the lowest state found from 23 collinear starts. On one structure from earlier in the search, far from the final one, rougher runs with fewer k-points give the states these energies in meV per Fe, by the share of Fe–Fe pairs that are opposed: this order (all at 3.86 Å, all at 6.46 Å and half at 7.25 Å), −104; all at 3.86 Å, half at 6.46 Å and half at 7.25 Å, −103; all at 3.86 Å, none at 6.46 Å and half at 7.25 Å, −101; none at 3.86 Å, all at 6.46 Å and all at 7.25 Å, −34; parallel, 0. With each relaxed and with the full k-points, this state lies 67 meV per Fe below parallel spins. The list leaves out further states, from −34 up.", "Band gap (RPBE): 0.26 eV, indirect. The least direct gap is 0.30 eV. That is in the zone of the magnetic cell, which is twice as large as the crystal's primitive cell and folds its bands."]}, "run_times": {"this_calculation": ["The learned potential PET-OMat, first guess at the structure, which DFT may not use (28 atoms): 8 s on 4 vCPUs (Intel Xeon).", "RPBE single point, 2 runs (28 atoms): 16 s (60 k-points, light settings) and 31 s (20 k-points, spin-polarised) on 4 vCPUs (AMD EPYC).", "RPBE single point, 30 runs (spin-polarised): from 13 s (28 atoms, 60 k-points, light settings) to 56 s (56 atoms, 36 k-points) on 16 vCPUs, summing to 13 min.", "RPBE relaxation, 4 runs (spin-polarised): from 23 s (28 atoms, 60 k-points, 2 steps) to 2.3 min (28 atoms, 120 k-points, 2 steps) on 16 vCPUs, summing to 7.0 min.", "RPBE single point with band energies, 3 runs (56 atoms, 36 k-points, spin-polarised): from 61 s (bands at 27 k-points) to 2.2 min (bands at 64 k-points) on 16 vCPUs, summing to 5.0 min.", "Together these used 6.7 vCPU-hours."]}}